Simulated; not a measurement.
{"formula": "SrCa3Se4", "space_group": "P4/mmm", "property": "electric field gradients and quadrupole couplings", "method": {"name": "r²SCAN+rVV10", "program": "dft", "known_error": "In our tests on 74 crystals, 83 quadrupole couplings of various elements lay typically 10% from the measured ones, and within 25% four times in five, though small ones can be far off."}, "notes": ["The gradients are for atoms at rest. Vzz is the tensor's principal value of largest size. A coupling is the size of eQVzz/h, for the isotope's tabulated quadrupole moment Q (Stone, IAEA, INDC(NDS)-0833, 2021). A site's number counts its element's sites in the structure's order.", "The remaining notes are on the crystal's structure and ground state.", "The gap in r²SCAN+rVV10 is typically 20 to 30% too narrow, by our tests."], "caution": "The crystal's structure or ground state is in some doubt; see the notes after the results.", "structure": {"cell": {"a": 4.247, "c": 11.979}, "sites": [["Sr", "1a", 0, 0, 0], ["Ca", "1b", 0, 0, 0.5], ["Ca", "2h", 0.5, 0.5, 0.2536], ["Se", "1c", 0.5, 0.5, 0], ["Se", "1d", 0.5, 0.5, 0.5], ["Se", "2g", 0, 0, 0.256]], "relaxed_in": "r²SCAN+rVV10", "starting_structure": "a calculated one from the Open Quantum Materials Database"}, "values": {"sites": {"Sr": {"Vzz_1e21_V_per_m2": 1.93, "asymmetry": 0.0, "isotope": "87Sr", "quadrupole_coupling_size_MHz": 14.2, "highest_NQR_line_MHz": 2.37}, "Ca1": {"Vzz_1e21_V_per_m2": -0.96, "asymmetry": 0.0, "Vzz_axis": "along c (towards a neighbouring Se)", "isotope": "43Ca", "quadrupole_coupling_size_MHz": 0.942, "highest_NQR_line_MHz": 0.202}, "Ca2": {"Vzz_1e21_V_per_m2": -0.116, "asymmetry": 0.0, "Vzz_axis": "along c (towards a neighbouring Se)", "isotope": "43Ca", "quadrupole_coupling_size_MHz": 0.115, "highest_NQR_line_MHz": 0.025}, "Se1": {"Vzz_1e21_V_per_m2": 6.02, "asymmetry": 0.0}, "Se2": {"Vzz_1e21_V_per_m2": -0.67, "asymmetry": 0.0}, "Se3": {"Vzz_1e21_V_per_m2": -2.85, "asymmetry": 0.0}}}, "ground_state": {"method": "r²SCAN+rVV10", "program": "dft", "energy_above_hull_meV_per_atom": 18, "magnetic_order": "none"}, "notes_on_the_results": {"notes": ["The remaining notes are on the crystal's structure and ground state.", "Another structure of this formula, one from Alexandria in space group Cmmm, lies 6 meV per atom below the crystal."]}, "run_times": {"this_property": ["r²SCAN+rVV10 single point with electric field gradients (8 atoms, 196 k-points): 10 s on 4 vCPUs (AMD EPYC)."]}}